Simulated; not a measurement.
{"series": "H at the O vacancy of amorphous SiO₂ in a stack of SiO₂ on strained Si₀.₇₅Ge₀.₂₅(001), by its depth at interface 1, strained Si₀.₇₅Ge₀.₂₅(001) under SiO₂", "what_changes": "its depth, and with it the local bonds and strain, which differ from site to site", "about": "These values are gathered from the members' own records, and the series may have further members that aren't given here. A pair of members is compared in the methods that have both. The methods disagree on it if two put it in opposite orders, each by more than any stated margin, and it's otherwise too close to tell if one is within that margin. Signs are counted likewise. A percentage is null where the mean size is within the margin. Agreement between methods doesn't show that they're right.", "quantities": [{"quantity": "the binding energy against the free atoms or radicals, in eV, with the Fermi level at mid-gap in Si₀.₇₅Ge₀.₂₅", "methods_and_checks": ["Plane-wave PAW DFT, with waves that fade out about a cutoff of 510 eV and end at 561, the one k-point (¼, ¼, ¼) and 0.01 eV of Gaussian smearing. The meta-GGA r²SCAN and the screened hybrid HSE06 each relaxed all the atoms, at a fixed lattice. The learned potential PET-MAD proposed the forms. Each defect is in its lowest held charge, and a group such as OH is whole unless a note says otherwise. A layer's band edges are calculated apart, in the same functional on a k-mesh, and lined up by the potential at its inner atoms. They are the bulk material's, and lack a thin layer's confinement, though a monolayer's are those of the lone sheet. A crystal's have r²SCAN's shift from spin–orbit coupling, which nothing else has, and a glass's lie in the tails of its bands. Against 10 measured activation energies of H₂'s reaction with dangling bonds and of the H's loss, with zero-point terms, HSE06 was 0.35 eV off on average (16% of their size). That missed our marks, but beat predicting no change between like cases. The others' mean misses were: HISS 0.36 eV (17%), r²SCAN 0.39 eV (18%). At the Si and Ge of a channel, its barriers counted from H₂ in the gas were on average 0.33 eV too low (21%), and its energies to free an H atom 0.48 eV too high (18%). Some of the measured barriers count from H₂ dissolved in the oxide, which could move that first error by 0.1 eV (6%) either way. Those are all in Si, SiGe, SiC or SiO₂, and no other material's, passivant's or step's energy was checked. r²SCAN's anharmonic X–H stretches were on average 2.6% from 12 measured ones, some of them on free surfaces. That failed our check, as it did no better between like cases than predicting no change. Against 10 measured levels of dangling bonds at Si and SiC under SiO₂, HSE06 was 0.58 eV off on average (28% of the gap). That failed our check, as it did no better between like cases than predicting no change. On Si its +1/0 levels were on average 0.31 eV too low (28%), and its 0/−1 levels 0.13 eV too high (12%). On SiC those of a C adatom over a second-layer C, which may not be the measured centre, were 2.01 eV too high (62%). Against 46 measured levels of main-group defects in bulk crystals, placed in the middle of such stacks' channels, HSE06 gave a value for 43, and was 0.13 eV off on average (7% of the gap). That missed our marks, but beat predicting no change between like cases. Against 24 measured levels of transition metals placed likewise, HSE06 was 0.18 eV off on average (13% of the gap). That passed our check. Against 9 measured levels in insulators, which are less surely assigned, HSE06 gave a value for 7, and was 0.54 eV off on average (8% of the insulator's calculated gap), mostly too low. That missed our marks, but beat predicting no change between like cases. Against 36 measured valence offsets at insulators, HSE06 was 0.73 eV off on average (36% of their size), mostly too low. That missed our marks, but beat predicting no change between like cases. HSE06's isotropic hyperfine couplings were a median of 22% from 9 measured ones. That missed our marks, but beat predicting no change between like cases. On SiO₂ on strained Si₀.₇₅Ge₀.₂₅(001): The disorder of so small a cell leaves a built-in field of about 0.5 V/nm in the film, in HSE06, which shifts its levels with depth. The alloy's order has two planes of pure Si and two of half Ge in turn, which a trend with depth will follow. The three planes beside interface 2 have no Ge."], "members": [{"member": "at a depth of -0.3 Å (O208, which was bonded to two Si)", "note": "At mid-gap HSE06 has the charge 0 when bare, and +1 with the passivant.", "HSE06": 1.78, "HISS": 1.88, "r²SCAN": 1.85}, {"member": "at a depth of 0.4 Å (O203, which was bonded to two Si)", "note": "With the passivant: In charge −1 the atoms ended in different forms in HSE06 and r²SCAN, so part of their difference is one of structure. With the passivant: In HSE06's charge −1 the defect's rebonding has left Si84 short of a bond, about 5 Å away and 3.5 Å into the Si₀.₇₅Ge₀.₂₅ from interface 1, strained Si₀.₇₅Ge₀.₂₅(001) under SiO₂. A carrier on such an atom counts as staying at the defect, but the place given and the model of the images don't follow it there. ", "HSE06": 1.38, "HISS": 1.49, "r²SCAN": 1.6}, {"member": "at a depth of 1.8 Å (O200, which was bonded to two Si)", "HSE06": 1.59, "HISS": 1.81, "r²SCAN": 1.75}, {"member": "at a depth of 5.6 Å (O153, which was bonded to two Si)", "note": "With the passivant: In r²SCAN the search found a lower electronic state for charge −1, whose energy is given without a relaxation of its own.", "HSE06": 1.72, "HISS": 2.02, "r²SCAN": 1.81}], "agreement": {"margin": 0.05, "all methods": {"on_each_member's_sign": {"agree": 4, "disagree": 0}, "on_each_pair's_order": {"agree": 5, "disagree": 1}}, "HISS against HSE06": {"on_each_member's_sign": {"agree": 4, "disagree": 0}, "on_each_pair's_order": {"agree": 5, "disagree": 1}, "mean_difference": 0.182, "mean_absolute_difference_as_percent_of_the_mean_size": 11.3, "mean_absolute_difference_in_changes_between_members_as_percent_of_their_mean_size": 53.4}, "r²SCAN against HSE06": {"on_each_member's_sign": {"agree": 4, "disagree": 0}, "on_each_pair's_order": {"agree": 5, "disagree": 0, "too_close_to_tell": 1}, "mean_difference": 0.135, "mean_absolute_difference_as_percent_of_the_mean_size": 8.3, "mean_absolute_difference_in_changes_between_members_as_percent_of_their_mean_size": 39.1}}}, {"quantity": "the energy that passivation takes up, in eV, with atoms exchanged with their elements and the Fermi level at mid-gap in Si₀.₇₅Ge₀.₂₅", "methods_and_checks": ["Plane-wave PAW DFT, with waves that fade out about a cutoff of 510 eV and end at 561, the one k-point (¼, ¼, ¼) and 0.01 eV of Gaussian smearing. The meta-GGA r²SCAN and the screened hybrid HSE06 each relaxed all the atoms, at a fixed lattice. The learned potential PET-MAD proposed the forms. Each defect is in its lowest held charge, and a group such as OH is whole unless a note says otherwise. A layer's band edges are calculated apart, in the same functional on a k-mesh, and lined up by the potential at its inner atoms. They are the bulk material's, and lack a thin layer's confinement, though a monolayer's are those of the lone sheet. A crystal's have r²SCAN's shift from spin–orbit coupling, which nothing else has, and a glass's lie in the tails of its bands. Against 10 measured activation energies of H₂'s reaction with dangling bonds and of the H's loss, with zero-point terms, HSE06 was 0.35 eV off on average (16% of their size). That missed our marks, but beat predicting no change between like cases. The others' mean misses were: HISS 0.36 eV (17%), r²SCAN 0.39 eV (18%). At the Si and Ge of a channel, its barriers counted from H₂ in the gas were on average 0.33 eV too low (21%), and its energies to free an H atom 0.48 eV too high (18%). Some of the measured barriers count from H₂ dissolved in the oxide, which could move that first error by 0.1 eV (6%) either way. Those are all in Si, SiGe, SiC or SiO₂, and no other material's, passivant's or step's energy was checked. r²SCAN's anharmonic X–H stretches were on average 2.6% from 12 measured ones, some of them on free surfaces. That failed our check, as it did no better between like cases than predicting no change. Against 10 measured levels of dangling bonds at Si and SiC under SiO₂, HSE06 was 0.58 eV off on average (28% of the gap). That failed our check, as it did no better between like cases than predicting no change. On Si its +1/0 levels were on average 0.31 eV too low (28%), and its 0/−1 levels 0.13 eV too high (12%). On SiC those of a C adatom over a second-layer C, which may not be the measured centre, were 2.01 eV too high (62%). Against 46 measured levels of main-group defects in bulk crystals, placed in the middle of such stacks' channels, HSE06 gave a value for 43, and was 0.13 eV off on average (7% of the gap). That missed our marks, but beat predicting no change between like cases. Against 24 measured levels of transition metals placed likewise, HSE06 was 0.18 eV off on average (13% of the gap). That passed our check. Against 9 measured levels in insulators, which are less surely assigned, HSE06 gave a value for 7, and was 0.54 eV off on average (8% of the insulator's calculated gap), mostly too low. That missed our marks, but beat predicting no change between like cases. Against 36 measured valence offsets at insulators, HSE06 was 0.73 eV off on average (36% of their size), mostly too low. That missed our marks, but beat predicting no change between like cases. HSE06's isotropic hyperfine couplings were a median of 22% from 9 measured ones. That missed our marks, but beat predicting no change between like cases. On SiO₂ on strained Si₀.₇₅Ge₀.₂₅(001): The disorder of so small a cell leaves a built-in field of about 0.5 V/nm in the film, in HSE06, which shifts its levels with depth. The alloy's order has two planes of pure Si and two of half Ge in turn, which a trend with depth will follow. The three planes beside interface 2 have no Ge."], "members": [{"member": "at a depth of -0.3 Å (O208, which was bonded to two Si)", "note": "At mid-gap HSE06 has the charge 0 when bare, and +1 with the passivant.", "HSE06": 0.48, "HISS": 0.38, "r²SCAN": 0.48}, {"member": "at a depth of 0.4 Å (O203, which was bonded to two Si)", "note": "With the passivant: In charge −1 the atoms ended in different forms in HSE06 and r²SCAN, so part of their difference is one of structure. With the passivant: In HSE06's charge −1 the defect's rebonding has left Si84 short of a bond, about 5 Å away and 3.5 Å into the Si₀.₇₅Ge₀.₂₅ from interface 1, strained Si₀.₇₅Ge₀.₂₅(001) under SiO₂. A carrier on such an atom counts as staying at the defect, but the place given and the model of the images don't follow it there. ", "HISS": 0.77, "r²SCAN": 0.73}, {"member": "at a depth of 1.8 Å (O200, which was bonded to two Si)", "HSE06": 0.67, "HISS": 0.46, "r²SCAN": 0.59}, {"member": "at a depth of 5.6 Å (O153, which was bonded to two Si)", "note": "With the passivant: In r²SCAN the search found a lower electronic state for charge −1, whose energy is given without a relaxation of its own.", "HSE06": 0.55, "HISS": 0.24, "r²SCAN": 0.52}]}, {"quantity": "the level +1/0 with the passivant, in eV over the valence edge of Si₀.₇₅Ge₀.₂₅", "methods_and_checks": ["Plane-wave PAW DFT, with waves that fade out about a cutoff of 510 eV and end at 561, the one k-point (¼, ¼, ¼) and 0.01 eV of Gaussian smearing. The meta-GGA r²SCAN and the screened hybrid HSE06 each relaxed all the atoms, at a fixed lattice. The learned potential PET-MAD proposed the forms. Each defect is in its lowest held charge, and a group such as OH is whole unless a note says otherwise. A layer's band edges are calculated apart, in the same functional on a k-mesh, and lined up by the potential at its inner atoms. They are the bulk material's, and lack a thin layer's confinement, though a monolayer's are those of the lone sheet. A crystal's have r²SCAN's shift from spin–orbit coupling, which nothing else has, and a glass's lie in the tails of its bands. Against 10 measured activation energies of H₂'s reaction with dangling bonds and of the H's loss, with zero-point terms, HSE06 was 0.35 eV off on average (16% of their size). That missed our marks, but beat predicting no change between like cases. The others' mean misses were: HISS 0.36 eV (17%), r²SCAN 0.39 eV (18%). At the Si and Ge of a channel, its barriers counted from H₂ in the gas were on average 0.33 eV too low (21%), and its energies to free an H atom 0.48 eV too high (18%). Some of the measured barriers count from H₂ dissolved in the oxide, which could move that first error by 0.1 eV (6%) either way. Those are all in Si, SiGe, SiC or SiO₂, and no other material's, passivant's or step's energy was checked. r²SCAN's anharmonic X–H stretches were on average 2.6% from 12 measured ones, some of them on free surfaces. That failed our check, as it did no better between like cases than predicting no change. Against 10 measured levels of dangling bonds at Si and SiC under SiO₂, HSE06 was 0.58 eV off on average (28% of the gap). That failed our check, as it did no better between like cases than predicting no change. On Si its +1/0 levels were on average 0.31 eV too low (28%), and its 0/−1 levels 0.13 eV too high (12%). On SiC those of a C adatom over a second-layer C, which may not be the measured centre, were 2.01 eV too high (62%). Against 46 measured levels of main-group defects in bulk crystals, placed in the middle of such stacks' channels, HSE06 gave a value for 43, and was 0.13 eV off on average (7% of the gap). That missed our marks, but beat predicting no change between like cases. Against 24 measured levels of transition metals placed likewise, HSE06 was 0.18 eV off on average (13% of the gap). That passed our check. Against 9 measured levels in insulators, which are less surely assigned, HSE06 gave a value for 7, and was 0.54 eV off on average (8% of the insulator's calculated gap), mostly too low. That missed our marks, but beat predicting no change between like cases. Against 36 measured valence offsets at insulators, HSE06 was 0.73 eV off on average (36% of their size), mostly too low. That missed our marks, but beat predicting no change between like cases. HSE06's isotropic hyperfine couplings were a median of 22% from 9 measured ones. That missed our marks, but beat predicting no change between like cases. On SiO₂ on strained Si₀.₇₅Ge₀.₂₅(001): The disorder of so small a cell leaves a built-in field of about 0.5 V/nm in the film, in HSE06, which shifts its levels with depth. The alloy's order has two planes of pure Si and two of half Ge in turn, which a trend with depth will follow. The three planes beside interface 2 have no Ge."], "members": [{"member": "at a depth of -0.3 Å (O208, which was bonded to two Si)", "HSE06": 0.57, "HISS": 0.68, "TASK": 0.38, "r²SCAN": 0.34}, {"member": "at a depth of 0.4 Å (O203, which was bonded to two Si)", "note": "With the passivant: In charge −1 the atoms ended in different forms in HSE06 and r²SCAN, so part of their difference is one of structure. With the passivant: In HSE06's charge −1 the defect's rebonding has left Si84 short of a bond, about 5 Å away and 3.5 Å into the Si₀.₇₅Ge₀.₂₅ from interface 1, strained Si₀.₇₅Ge₀.₂₅(001) under SiO₂. A carrier on such an atom counts as staying at the defect, but the place given and the model of the images don't follow it there. ", "HSE06": 0.39, "HISS": 0.49, "r²SCAN": 0.08}, {"member": "at a depth of 1.8 Å (O200, which was bonded to two Si)", "HSE06": 0.44, "HISS": 0.5, "TASK": 0.2, "r²SCAN": 0.17}, {"member": "at a depth of 5.6 Å (O153, which was bonded to two Si)", "note": "With the passivant: In r²SCAN the search found a lower electronic state for charge −1, whose energy is given without a relaxation of its own.", "HISS": 0.5, "r²SCAN": 0.08}]}, {"quantity": "the level 0/−1 with the passivant, in eV over the valence edge of Si₀.₇₅Ge₀.₂₅", "methods_and_checks": ["Plane-wave PAW DFT, with waves that fade out about a cutoff of 510 eV and end at 561, the one k-point (¼, ¼, ¼) and 0.01 eV of Gaussian smearing. The meta-GGA r²SCAN and the screened hybrid HSE06 each relaxed all the atoms, at a fixed lattice. The learned potential PET-MAD proposed the forms. Each defect is in its lowest held charge, and a group such as OH is whole unless a note says otherwise. A layer's band edges are calculated apart, in the same functional on a k-mesh, and lined up by the potential at its inner atoms. They are the bulk material's, and lack a thin layer's confinement, though a monolayer's are those of the lone sheet. A crystal's have r²SCAN's shift from spin–orbit coupling, which nothing else has, and a glass's lie in the tails of its bands. Against 10 measured activation energies of H₂'s reaction with dangling bonds and of the H's loss, with zero-point terms, HSE06 was 0.35 eV off on average (16% of their size). That missed our marks, but beat predicting no change between like cases. The others' mean misses were: HISS 0.36 eV (17%), r²SCAN 0.39 eV (18%). At the Si and Ge of a channel, its barriers counted from H₂ in the gas were on average 0.33 eV too low (21%), and its energies to free an H atom 0.48 eV too high (18%). Some of the measured barriers count from H₂ dissolved in the oxide, which could move that first error by 0.1 eV (6%) either way. Those are all in Si, SiGe, SiC or SiO₂, and no other material's, passivant's or step's energy was checked. r²SCAN's anharmonic X–H stretches were on average 2.6% from 12 measured ones, some of them on free surfaces. That failed our check, as it did no better between like cases than predicting no change. Against 10 measured levels of dangling bonds at Si and SiC under SiO₂, HSE06 was 0.58 eV off on average (28% of the gap). That failed our check, as it did no better between like cases than predicting no change. On Si its +1/0 levels were on average 0.31 eV too low (28%), and its 0/−1 levels 0.13 eV too high (12%). On SiC those of a C adatom over a second-layer C, which may not be the measured centre, were 2.01 eV too high (62%). Against 46 measured levels of main-group defects in bulk crystals, placed in the middle of such stacks' channels, HSE06 gave a value for 43, and was 0.13 eV off on average (7% of the gap). That missed our marks, but beat predicting no change between like cases. Against 24 measured levels of transition metals placed likewise, HSE06 was 0.18 eV off on average (13% of the gap). That passed our check. Against 9 measured levels in insulators, which are less surely assigned, HSE06 gave a value for 7, and was 0.54 eV off on average (8% of the insulator's calculated gap), mostly too low. That missed our marks, but beat predicting no change between like cases. Against 36 measured valence offsets at insulators, HSE06 was 0.73 eV off on average (36% of their size), mostly too low. That missed our marks, but beat predicting no change between like cases. HSE06's isotropic hyperfine couplings were a median of 22% from 9 measured ones. That missed our marks, but beat predicting no change between like cases. On SiO₂ on strained Si₀.₇₅Ge₀.₂₅(001): The disorder of so small a cell leaves a built-in field of about 0.5 V/nm in the film, in HSE06, which shifts its levels with depth. The alloy's order has two planes of pure Si and two of half Ge in turn, which a trend with depth will follow. The three planes beside interface 2 have no Ge."], "members": [{"member": "at a depth of -0.3 Å (O208, which was bonded to two Si)", "HSE06": 0.65, "HISS": 1.03, "TASK": 0.41, "r²SCAN": 0.42}, {"member": "at a depth of 0.4 Å (O203, which was bonded to two Si)", "note": "With the passivant: In charge −1 the atoms ended in different forms in HSE06 and r²SCAN, so part of their difference is one of structure. With the passivant: In HSE06's charge −1 the defect's rebonding has left Si84 short of a bond, about 5 Å away and 3.5 Å into the Si₀.₇₅Ge₀.₂₅ from interface 1, strained Si₀.₇₅Ge₀.₂₅(001) under SiO₂. A carrier on such an atom counts as staying at the defect, but the place given and the model of the images don't follow it there. ", "HSE06": 0.94, "HISS": 1.28, "TASK": 1.09, "r²SCAN": 0.69}, {"member": "at a depth of 1.8 Å (O200, which was bonded to two Si)", "r²SCAN": 0.64}, {"member": "at a depth of 5.6 Å (O153, which was bonded to two Si)", "note": "With the passivant: In r²SCAN the search found a lower electronic state for charge −1, whose energy is given without a relaxation of its own.", "HSE06": 1.55, "HISS": 1.93, "TASK": 1.57, "r²SCAN": 1.22}]}]}